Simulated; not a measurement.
{"formula": "Nb6PdAu", "space_group": "Cmmm", "property": "Mössbauer parameters", "of": {"nucleus": "197Au"}, "method": {"name": "r²SCAN", "program": "dft", "known_error": "Those of linear gold(I) were 11 to 38% too small, and those of square-planar gold(III) up to 1.9 mm/s off, most of all where the measured one is near zero."}, "notes": ["Spin–orbit coupling is left out, which can move the gradients at and beside Au. In our tests it moved some heavy elements' by next to nothing, and Bi's in Bi₂Se₃ by over half.", "The line was fitted to shifts from −1.47 to +2.45 mm/s, so one outside that range may be further off."], "values": {"sites": {"Au": {"isomer_shift_mm_per_s": null, "quadrupole_splitting_mm_per_s": 0.58, "Vzz_1e21_V_per_m2": 5.31, "asymmetry": 0.47, "Vzz_axis": "along a"}}}, "structure": {"cell": {"a": 6.9, "b": 8.996, "c": 4.489}, "sites": [["Nb", "4e", 0.25, 0.25, 0], ["Nb", "4h", 0.242, 0, 0.5], ["Nb", "4j", 0, 0.2522, 0.5], ["Pd", "2a", 0, 0, 0], ["Au", "2b", 0.5, 0, 0]], "relaxed_in": "r²SCAN", "starting_structure": "a calculated one from the Alexandria database"}, "ground_state": {"method": "r²SCAN", "program": "dft", "energy_above_hull_meV_per_atom": 87, "magnetic_order": "none"}, "notes_on_the_results": {"notes": ["The parameters are for atoms at rest. Velocities are for the γ ray of 77.3 keV. The splitting has the sign of eQVzz, for the ground level's tabulated quadrupole moment Q of +547 mb (Stone, IAEA, INDC(NDS)-0833, 2021).", "At Au the isomer shift comes out as +5.05 mm/s.", "By Löwdin's projections in the DFT code, Au's d orbitals hold 9.44 electrons, and dxy + dx²−y² − (dxz + dyz)/2 − dz² is −0.03, with z along the axis of Vzz. These counts move charge from anions to cations, so they compare only between sites with like neighbours, and to about 0.03 electron. A positive imbalance makes Vzz more positive, but uneven p orbitals, which aren't counted, often outweigh it.", "The isomer shift is against a source in Pt, from the density at the nucleus by a straight line that is fitted to the measured shifts of 12 sites. It misses those by nearly a fifth of their range, so the shift isn't given as a value.", "The remaining notes are on the crystal's structure and ground state.", "Another structure of this formula, one built by analogy with a form of Nb₆PtAu, in space group Pm-3, lies 68 meV per atom below the crystal."]}, "run_times": {"this_property": ["r²SCAN single point with electric field gradients (8 atoms, 2,880 k-points): 96 s on 4 vCPUs (Intel Xeon).", "r²SCAN single point with electric field gradients on a coarser k-mesh as a check (8 atoms, 1,296 k-points): 63 s on 4 vCPUs (Intel Xeon).", "r²SCAN single point (8 atoms, 648 k-points): 29 s on 4 vCPUs (Intel Xeon).", "Together these used 13 vCPU-minutes."]}}